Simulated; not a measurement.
{"formula": "Cu2Cr3TaS8", "space_group": "R-3m", "property": "surface energy and work function", "of": {"face": "(0 1 -1 2)", "terminations": ["Cu, with Cr2S4 at 1.22 Å beneath it as cut", "CrTaS4, with Cu at 1.26 Å beneath it as cut"]}, "method": {"name": "r²SCAN on a slab", "program": "dft", "known_error": "In our r²SCAN tests on four faces of Fe and Ni, work functions were 0.25 to 1.0 eV too low, and Fe's mean surface energy matched measurement; other magnets' are untested."}, "notes": ["The slab was started in the crystal's magnetic order, and no other was tried at the face.", "The surface stress is rough: in our test on one face of a metal, it went from 0.8 to 1.9 N/m with the mesh and the thickness.", "The moments are sizes, for each element's outermost atoms, however deep those lie. Each is within a sphere whose radius is about 0.4 of its atom's shortest bond, so a change in that bond at the face changes the value by that alone.", "The cut breaks 6.1 Cr–S (2.40 to 2.43 Å), 4.0 Cu–S (2.27 Å) and 2.0 Ta–S (2.45 Å) bonds per nm², for the two new faces together.", "The slab's two sides differ, so its energy and stress are their means, and any pair of numbers is in the order of the terminations.", "The slab is bare and stoichiometric. A learned potential (PET-OMat) chose its cut and starting positions, from which r²SCAN relaxed it, with its middle held. A reconstruction may have been missed, and no other thickness was tried.", "The values leave out spin–orbit coupling.", "The remaining notes are on the crystal's structure and ground state.", "r²SCAN can choose the wrong magnetic order, or give one to a crystal that really has none."], "caution": "Some of these results are doubtful; see the notes after them.", "structure": {"cell": {"a": 7.084, "c": 16.985}, "sites": [["Cu", "6c", 0, 0, 0.3729], ["Cr", "9d", 0.5, 0, 0.5], ["Ta", "3a", 0, 0, 0], ["S", "6c", 0, 0, 0.2408], ["S", "18h", 0.1599, 0.8401, 0.0862]], "relaxed_in": "r²SCAN", "starting_structure": "a calculated one from the Materials Project", "slab": {"atoms": 84, "thickness_A": 14.9, "surface_cell": {"a": 7.08, "b": 13.97, "gamma": 90.0}}}, "values": {"mean_surface_energy_J_per_m2": 0.73, "work_function_eV": null, "mean_tensile_surface_stress_averaged_over_directions_N_per_m": -0.2, "outer_atoms_move_out_from_slab_middle_A": [{"Cu": -1.51}, {"S": 0.05, "Cr": -0.17, "Ta": -0.38}], "moment_within_spheres_of_topmost_atoms_μB": [{"Cr": 2.64}, {"Cr": 2.71}], "their_moment_within_spheres_in_the_crystal_μB": [{"Cr": 2.74}, {"Cr": 2.74}]}, "ground_state": {"method": "r²SCAN", "program": "dft", "energy_above_hull_meV_per_atom": 0, "magnetic_order": "antiferromagnetic"}, "notes_on_the_results": {"notes": ["The crystal has next to no gap, but the slab has one of 0.29 eV, and its Fermi level is taken at the middle of that. So its levels are unreliable, and aren't given as values.", "Relaxing moves Cu atoms by up to 1.5 Å, so the values are of a face that has rearranged, and may no longer end as it was cut.", "Another cut of this face gives 0.74 J/m², as the mean of its two sides.", "The remaining notes are on the crystal's structure and ground state.", "Calculated moments can open a gap as narrow as this crystal's in one that is really a metal, as r²SCAN's do in TaSe₂, though a real gap may also be wider."]}, "run_times": {"this_property": ["The learned potential PET-OMat, first guess at the structure, which DFT may not use (28 atoms): 7 s on 4 vCPUs (AMD EPYC).", "The learned potential PET-OMat, screening and relaxations of candidate slabs, 4 runs: from 83 s (at most 96 atoms, 1 face) to 5.2 min (at most 96 atoms, 7 faces) on 16 vCPUs, summing to 11 min.", "r²SCAN relaxation in a fixed cell, 5 runs (18 k-points, spin-polarised, cell with vacuum): from 1.8 min (56 atoms, 6 steps) to 13 min (84 atoms, 7 steps) on 16 vCPUs, summing to 31 min.", "r²SCAN single point, 8 runs (spin-polarised): from 2.9 min (28 atoms, 448 k-points) to 7.5 min (56 atoms, 40 k-points, cell with vacuum) on 16 vCPUs, summing to 37 min.", "r²SCAN single point with band energies (84 atoms, 32 k-points, bands at 14 k-points, spin-polarised, cell with vacuum): 3.0 min on 16 vCPUs (AMD EPYC).", "Together these used 22 vCPU-hours.", "These runs were for 5 cuts of its faces together."]}}